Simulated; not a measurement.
{"formula": "LaMgB3O7", "space_group": "Cmme", "property": "refractive index and optical absorption", "method": {"name": "r²SCAN by independent particles, moved to HSE06's gap, without excitons, local fields, phonons or spin–orbit coupling", "program": "dft", "known_error": "In our tests on 54 crystals with direct gaps over 1.2 eV, it missed the refractive index measured below the gap by 3% on average, while Abbe numbers were about a quarter too high, and absorption near the edge was often only half the measured."}, "notes": ["r²SCAN misplaces the f levels of La, so the transitions from or to them are unreliable.", "The onsets share the error of HSE06's gap. In our tests on 19 crystals other than halides to which it gave over 6 eV, HSE06 missed the measured gap, mostly an edge of absorption, by 0.65 eV on average, and was usually too narrow.", "The remaining notes are on the crystal's structure and ground state.", "The gap in r²SCAN is typically 20 to 30% too narrow, by our tests."], "structure": {"cell": {"a": 8.055, "b": 11.858, "c": 4.594}, "sites": [["La", "4e", 0.25, 0.25, 0], ["Mg", "4c", 0, 0, 0], ["B", "4b", 0.25, 0, 0.5], ["B", "8m", 0, 0.135, 0.4589], ["O", "4g", 0, 0.25, 0.3239], ["O", "8m", 0, 0.1385, 0.7629], ["O", "16o", 0.1476, 0.0755, 0.3158]], "relaxed_in": "r²SCAN", "starting_structure": "a guess, made by putting other elements into another crystal's structure, and relaxing or resizing it with learned potentials"}, "values": {"refractive_index_at_long_wavelengths": 1.79, "electronic_permittivity": 3.2, "refractive_index_at_589_nm": 1.81, "refractive_index_at_589_nm_by_polarisation": {"along a": 1.83, "along b": 1.79, "along c": 1.8}, "birefringence_at_long_wavelengths": 0.03, "birefringence_at_589_nm": 0.032, "abbe_number": 69, "onset_of_direct_absorption_at_1_per_μm_eV": 6.13, "onset_above_band_gap_eV": 0.03, "onset_of_direct_absorption_at_10_per_μm_eV": 6.88, "direct_absorption_at_589_nm_per_μm": 0, "efficiency_of_an_ideal_solar_cell_0.5_μm_thick_by_direct_absorption_percent": 0.0}, "ground_state": {"method": "r²SCAN", "program": "dft", "energy_above_hull_meV_per_atom": 1, "magnetic_order": "none"}, "notes_on_the_results": {"notes": ["Every transition is moved up by 1.17 eV, which makes the least direct gap 6.11 eV, as in HSE06. That is also its band gap.", "The transition across r²SCAN's least direct gap, at Γ, is weak: its Kane energy 2|p|²/m is 0.62 eV, as a mean over polarisations (0.61 along a, 1.2 along b and 0.00 along c). That is summed over the 2 transitions within about 0.03 eV of the lowest. The first transition at that point whose mean Kane energy is 1 eV or more lies 2.49 eV higher.", "Some polarisation reaches 1 per μm at 6.11 eV, and at 6.52 eV all of them do, a spread of 0.41 eV. By axis, it is first reached at 6.15 eV along a, 6.11 eV along b and 6.52 eV along c.", "Up to 13 eV, the mean ε₂, smoothed, has peaks of 1.1 at 7.3 eV and 4.0 at 10.0 eV."]}, "run_times": {"this_property": ["HSE06 single point with band energies (24 atoms, 36 k-points, bands at 6 k-points): 24 s on 16 vCPUs (AMD EPYC).", "r²SCAN single point with independent-particle optics, 2 runs (24 atoms, 72 k-points): 21 s (1 k-point for the optics, 63 empty bands) and 4.8 min (80 empty bands) on 4 vCPUs (AMD EPYC).", "Together these used 27 vCPU-minutes."]}}